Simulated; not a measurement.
{"formula": "(C6H8N2)(C6Br2F4)", "space_group": "P-1", "property": "refractive index and optical absorption", "method": {"name": "r²SCAN+rVV10 by independent particles, moved to HSE06's gap, without excitons, local fields, phonons or spin–orbit coupling", "program": "dft", "known_error": "In our tests on three crystals of molecules or rare-gas atoms the refractive index was 6 to 9% too high, partly because their relaxed cells are denser than the measured ones."}, "notes": ["Local fields, which are strong in a molecule or a molecular ion, would lower the index most along its bonds, and can halve the birefringence.", "The onsets rest on HSE06's gap, which is too narrow in such crystals, and leave out excitons, which lower a real edge and so take back much of that error, or reverse it. In our two tests, that gap lay 0.3 and 0.4 eV above the measured edge of absorption.", "Coordinates of k are in the reciprocal axes of the conventional cell.", "The remaining notes are on the crystal's structure and ground state.", "In a crystal of molecules, the gap in r²SCAN+rVV10 was typically 35 to 45% narrower than by G₀W₀ in our tests."], "structure": {"cell": {"a": 4.682, "b": 6.52, "c": 10.866, "alpha": 83.39, "beta": 84.09, "gamma": 79.09}, "sites": [["C", "2i", 0.0977, 0.004, 0.3811], ["C", "2i", 0.1678, 0.1447, 0.4558], ["C", "2i", 0.2839, 0.6208, 0.933], ["C", "2i", 0.3502, 0.3047, 0.4061], ["C", "2i", 0.3876, 0.7024, 0.0284], ["C", "2i", 0.395, 0.4181, 0.903], ["H", "2i", 0.1776, 0.0062, 0.2837], ["H", "2i", 0.2177, 0.4624, 0.4019], ["H", "2i", 0.448, 0.2766, 0.3128], ["H", "2i", 0.5232, 0.3027, 0.4667], ["N", "2i", 0.0669, 0.138, 0.5756], ["Br", "2i", 0.2589, 0.3122, 0.7702], ["F", "2i", 0.0732, 0.7408, 0.8697], ["F", "2i", 0.2735, 0.8973, 0.054]], "relaxed_in": "r²SCAN+rVV10", "starting_structure": "a measured one from the Crystallography Open Database"}, "values": {"refractive_index_at_long_wavelengths": 1.75, "electronic_permittivity": 3.05, "refractive_index_at_589_nm": 1.79, "refractive_index_at_589_nm_by_polarisation": {"at 26° from a": 1.65, "at 39° from b": 1.72, "at 37° from c": 1.98}, "birefringence_at_long_wavelengths": 0.296, "birefringence_at_589_nm": 0.325, "abbe_number": 26, "onset_of_direct_absorption_at_1_per_μm_eV": 4.45, "onset_above_band_gap_eV": 0.25, "onset_of_direct_absorption_at_10_per_μm_eV": 5.12, "direct_absorption_at_589_nm_per_μm": 0, "efficiency_of_an_ideal_solar_cell_0.5_μm_thick_by_direct_absorption_percent": 0.0}, "ground_state": {"method": "r²SCAN+rVV10", "program": "dft", "energy_above_hull_meV_per_atom": 345, "magnetic_order": "none"}, "notes_on_the_results": {"notes": ["Every transition is moved up by 1.10 eV, which makes the least direct gap 4.43 eV, as in HSE06. The band gap in HSE06 is 4.20 eV, and without phonons nothing is absorbed between the two.", "The transition across r²SCAN+rVV10's least direct gap, at the zone-boundary point k = (0, 0.5, 0), is weak: its Kane energy 2|p|²/m is 0.11 eV, as a mean over polarisations. The first transition at that point whose mean Kane energy is 1 eV or more lies 0.69 eV higher.", "Some polarisation reaches 1 per μm at 4.43 eV, and at 4.59 eV all of them do, a spread of 0.16 eV. The first polarisation lies at 52° from c and the last at 57° from a, 70° apart.", "Up to 11 eV, the mean ε₂, smoothed by 0.1 eV, has peaks of 5.3 at 5.7 eV, 1.9 at 7.0 eV, 2.1 at 8.5 eV and 3.1 at 10.6 eV."]}, "run_times": {"this_property": ["HSE06 single point with band energies (28 atoms, 18 k-points, bands at 7 k-points): 16 s on 16 vCPUs (AMD EPYC).", "r²SCAN+rVV10 single point with independent-particle optics (28 atoms, 60 k-points, 30-point k-mesh for the optics, 129 bands, k·p interpolation between the k-points): 21 s on 16 vCPUs (AMD EPYC).", "r²SCAN+rVV10 single point with independent-particle optics (28 atoms, 60 k-points, 1 k-point for the optics, 42 empty bands): 20 s on 16 vCPUs (AMD EPYC).", "Together these used 15 vCPU-minutes."]}}